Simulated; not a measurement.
{"series": "H beside an impurity on one Ga site of GaN (at Ga127) in a stack of Al₀.₂₅Ga₀.₇₅N on GaN(0001), by the impurity", "what_changes": "the impurity", "about": "These values are gathered from the members' own records, and the series may have further members that aren't given here. A pair of members is compared in the methods that have both. The methods disagree on it if two put it in opposite orders, each by more than any stated margin, and it's otherwise too close to tell if one is within that margin. Signs are counted likewise. A percentage is null where the mean size is within the margin. Agreement between methods doesn't show that they're right.", "quantities": [{"quantity": "the binding energy against the free atoms or radicals, in eV, with the Fermi level at mid-gap in GaN", "methods_and_checks": ["Plane-wave PAW DFT, with waves that fade out about a cutoff of 510 eV and end at 561, the one k-point (¼, ¼, ¼) and 0.01 eV of Gaussian smearing. The meta-GGA r²SCAN and the screened hybrid HSE06 each relaxed all the atoms, at a fixed lattice. The learned potential PET-MAD proposed the forms. Each defect is in its lowest held charge, and a group such as OH is whole unless a note says otherwise. A layer's band edges are calculated apart, in the same functional on a k-mesh, and lined up by the potential at its inner atoms. They are the bulk material's, and lack a thin layer's confinement, though a monolayer's are those of the lone sheet. A crystal's have r²SCAN's shift from spin–orbit coupling, which nothing else has, and a glass's lie in the tails of its bands. Against 10 measured activation energies of H₂'s reaction with dangling bonds and of the H's loss, with zero-point terms, HSE06 was 0.35 eV off on average (16% of their size). That missed our marks, but beat predicting no change between like cases. The others' mean misses were: HISS 0.36 eV (17%), r²SCAN 0.39 eV (18%). At the Si and Ge of a channel, its barriers counted from H₂ in the gas were on average 0.33 eV too low (21%), and its energies to free an H atom 0.48 eV too high (18%). Some of the measured barriers count from H₂ dissolved in the oxide, which could move that first error by 0.1 eV (6%) either way. Those are all in Si, SiGe, SiC or SiO₂, and no other material's, passivant's or step's energy was checked. r²SCAN's anharmonic X–H stretches were on average 2.6% from 12 measured ones, some of them on free surfaces. That failed our check, as it did no better between like cases than predicting no change. Against 10 measured levels of dangling bonds at Si and SiC under SiO₂, HSE06 was 0.58 eV off on average (28% of the gap). That failed our check, as it did no better between like cases than predicting no change. On Si its +1/0 levels were on average 0.31 eV too low (28%), and its 0/−1 levels 0.13 eV too high (12%). On SiC those of a C adatom over a second-layer C, which may not be the measured centre, were 2.01 eV too high (62%). Against 46 measured levels of main-group defects in bulk crystals, placed in the middle of such stacks' channels, HSE06 gave a value for 43, and was 0.13 eV off on average (7% of the gap). That missed our marks, but beat predicting no change between like cases. Against 24 measured levels of transition metals placed likewise, HSE06 was 0.18 eV off on average (13% of the gap). That passed our check. Against 7 measured valence offsets of heterojunctions, HSE06 was 0.12 eV off on average (23% of their size). That missed our marks, but beat predicting no change between like cases. HSE06's isotropic hyperfine couplings were a median of 22% from 9 measured ones. That missed our marks, but beat predicting no change between like cases."], "members": [{"member": "Mg", "note": "At mid-gap HSE06 has the charge −1 when bare, and 0 with the passivant.", "HSE06": 2.32, "HISS": 2.33, "r²SCAN": 2.2}, {"member": "Si", "note": "At mid-gap HSE06 has the charge +1 when bare, and +2 with the passivant. In HSE06's charge +1 the passivant is beyond a covalent bond's length from every atom of the stack. In HSE06's charge +2 and +1 the passivant isn't bonded to Si321, as it is in the rest. A level between the two sorts moves the passivant, which may have a barrier.", "HSE06": 1.06, "HISS": 1.08, "r²SCAN": 0.94}], "agreement": {"margin": 0.05, "all methods": {"on_each_member's_sign": {"agree": 2, "disagree": 0}, "on_each_pair's_order": {"agree": 1, "disagree": 0}}, "HISS against HSE06": {"on_each_member's_sign": {"agree": 2, "disagree": 0}, "on_each_pair's_order": {"agree": 1, "disagree": 0}, "mean_difference": 0.015, "mean_absolute_difference_as_percent_of_the_mean_size": 0.9, "mean_absolute_difference_in_changes_between_members_as_percent_of_their_mean_size": 0.8}, "r²SCAN against HSE06": {"on_each_member's_sign": {"agree": 2, "disagree": 0}, "on_each_pair's_order": {"agree": 1, "disagree": 0}, "mean_difference": -0.12, "mean_absolute_difference_as_percent_of_the_mean_size": 7.1, "mean_absolute_difference_in_changes_between_members_as_percent_of_their_mean_size": 0.0}}}, {"quantity": "the energy that passivation takes up, in eV, with atoms exchanged with their elements and the Fermi level at mid-gap in GaN", "methods_and_checks": ["Plane-wave PAW DFT, with waves that fade out about a cutoff of 510 eV and end at 561, the one k-point (¼, ¼, ¼) and 0.01 eV of Gaussian smearing. The meta-GGA r²SCAN and the screened hybrid HSE06 each relaxed all the atoms, at a fixed lattice. The learned potential PET-MAD proposed the forms. Each defect is in its lowest held charge, and a group such as OH is whole unless a note says otherwise. A layer's band edges are calculated apart, in the same functional on a k-mesh, and lined up by the potential at its inner atoms. They are the bulk material's, and lack a thin layer's confinement, though a monolayer's are those of the lone sheet. A crystal's have r²SCAN's shift from spin–orbit coupling, which nothing else has, and a glass's lie in the tails of its bands. Against 10 measured activation energies of H₂'s reaction with dangling bonds and of the H's loss, with zero-point terms, HSE06 was 0.35 eV off on average (16% of their size). That missed our marks, but beat predicting no change between like cases. The others' mean misses were: HISS 0.36 eV (17%), r²SCAN 0.39 eV (18%). At the Si and Ge of a channel, its barriers counted from H₂ in the gas were on average 0.33 eV too low (21%), and its energies to free an H atom 0.48 eV too high (18%). Some of the measured barriers count from H₂ dissolved in the oxide, which could move that first error by 0.1 eV (6%) either way. Those are all in Si, SiGe, SiC or SiO₂, and no other material's, passivant's or step's energy was checked. r²SCAN's anharmonic X–H stretches were on average 2.6% from 12 measured ones, some of them on free surfaces. That failed our check, as it did no better between like cases than predicting no change. Against 10 measured levels of dangling bonds at Si and SiC under SiO₂, HSE06 was 0.58 eV off on average (28% of the gap). That failed our check, as it did no better between like cases than predicting no change. On Si its +1/0 levels were on average 0.31 eV too low (28%), and its 0/−1 levels 0.13 eV too high (12%). On SiC those of a C adatom over a second-layer C, which may not be the measured centre, were 2.01 eV too high (62%). Against 46 measured levels of main-group defects in bulk crystals, placed in the middle of such stacks' channels, HSE06 gave a value for 43, and was 0.13 eV off on average (7% of the gap). That missed our marks, but beat predicting no change between like cases. Against 24 measured levels of transition metals placed likewise, HSE06 was 0.18 eV off on average (13% of the gap). That passed our check. Against 7 measured valence offsets of heterojunctions, HSE06 was 0.12 eV off on average (23% of their size). That missed our marks, but beat predicting no change between like cases. HSE06's isotropic hyperfine couplings were a median of 22% from 9 measured ones. That missed our marks, but beat predicting no change between like cases."], "members": [{"member": "Mg", "note": "At mid-gap HSE06 has the charge −1 when bare, and 0 with the passivant.", "HSE06": -0.06, "HISS": -0.07, "r²SCAN": 0.13}, {"member": "Si", "note": "At mid-gap HSE06 has the charge +1 when bare, and +2 with the passivant. In HSE06's charge +1 the passivant is beyond a covalent bond's length from every atom of the stack. In HSE06's charge +2 and +1 the passivant isn't bonded to Si321, as it is in the rest. A level between the two sorts moves the passivant, which may have a barrier.", "HSE06": 1.21, "HISS": 1.19, "r²SCAN": 1.39}], "agreement": {"margin": 0.05, "all methods": {"on_each_member's_sign": {"agree": 1, "disagree": 1}, "on_each_pair's_order": {"agree": 1, "disagree": 0}}, "HISS against HSE06": {"on_each_member's_sign": {"agree": 2, "disagree": 0}, "on_each_pair's_order": {"agree": 1, "disagree": 0}, "mean_difference": -0.015, "mean_absolute_difference_as_percent_of_the_mean_size": 2.4, "mean_absolute_difference_in_changes_between_members_as_percent_of_their_mean_size": 0.8}, "r²SCAN against HSE06": {"on_each_member's_sign": {"agree": 1, "disagree": 1}, "on_each_pair's_order": {"agree": 1, "disagree": 0}, "mean_difference": 0.185, "mean_absolute_difference_as_percent_of_the_mean_size": 29.1, "mean_absolute_difference_in_changes_between_members_as_percent_of_their_mean_size": 0.8}}}]}